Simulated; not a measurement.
{"formula": "NbO2", "space_group": "P2_1/c", "property": "Bader charges", "method": {"name": "r²SCAN, with Bader's analysis of the density", "program": "our DFT code", "known_error": "In our tests on over 100 crystals, our DFT code's and VASP's mean charges of an element differed by 0.01 e in the median, and by about 0.3 e at most, in perchlorates, where our DFT code's match a calculation with all the electrons."}, "notes": ["Sites are numbered by element in the order of the structure's list, and are given only where an element's atoms differ by 0.05 e or more.", "A Bader charge is not an oxidation state: in a salt it's usually smaller, and in an alloy it also counts how the atoms share the space.", "Our own script averages the atoms' charges, and gives any maximum of the density on a bond between two like atoms of a non-metal or metalloid to those atoms."], "caution": "The crystal's structure or ground state is in some doubt; see the notes after the results.", "structure": {"cell": {"a": 5.663, "b": 5.284, "c": 9.724, "beta": 93.97}, "sites": [["Nb", "4e", 0.1252, 0.0908, 0.3745], ["Nb", "4e", 0.3751, 0.6614, 0.3697], ["O", "4e", 0.1078, 0.0347, 0.7721], ["O", "4e", 0.1537, 0.694, 0.0101], ["O", "4e", 0.3604, 0.1974, 0.9884], ["O", "4e", 0.4168, 0.5184, 0.7669]], "relaxed_in": "r²SCAN", "starting_structure": "a guess, made by putting other elements into another crystal's structure, and relaxing or resizing it with learned potentials"}, "values": {"mean_charges_e": {"Nb": 2.46, "O": -1.23}, "charges_of_unlike_sites_e": {"Nb1": 2.43, "Nb2": 2.48, "O1": -1.26, "O2": -1.2, "O3": -1.24, "O4": -1.22}, "mean_basin_volumes_Å3": {"Nb": 10.2, "O": 13.0}}, "ground_state": {"method": "r²SCAN", "program": "our DFT code", "energy_above_hull_meV_per_atom": 38, "magnetic_order": "none"}, "notes_on_the_results": {"notes": ["The remaining notes are on the crystal's structure and ground state.", "The crystal lies 38 meV per atom above another structure of this formula, one from the Materials Project in space group I4_1/a.", "In r²SCAN, a gap as narrow as this crystal's is often half the real one, or less."]}, "run_times": {"this_property": ["Our DFT code, r²SCAN single point with Bader charges (24 atoms, 144 k-points): 13 s on 16 vCPUs (AMD EPYC)."]}}